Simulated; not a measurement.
{"formula": "Na3GaS3", "space_group": "P2_1/c", "property": "spin–orbit splittings at the band edges", "method": {"name": "r²SCAN with spin–orbit coupling", "program": "dft", "known_error": "In our tests on 11 semiconductors with no atom heavier than tellurium, r²SCAN's split-off energies were typically 5% under the measured ones (in Carrier and Wei, arXiv:cond-mat/0403409), while its gaps are usually too narrow, and its spin splittings have had only one test against measurement (Sakano et al., arXiv:1205.3005)."}, "notes": ["The bands, and so the gap, were made self-consistent with spin–orbit coupling, with no atom moved.", "The crystal has an inversion, which with time reversal keeps every level twofold, so no band's spins are split.", "Coordinates of k are in the reciprocal axes of the conventional cell.", "The remaining notes are on the crystal's structure and ground state.", "The gap in r²SCAN is typically 20 to 30% too narrow, by our tests."], "values": {"r²SCAN_gap_without_the_coupling_eV": 3.5, "r²SCAN_gap_with_the_coupling_eV": 3.5, "valence_top_at": "near k = (0.38, 0, −0.25)", "conduction_bottom_at": "Γ", "valence_spin_splitting_meV": 0, "valence_spin_splitting_coefficient_α_eV_Å": 0, "conduction_spin_splitting_meV": 0, "conduction_spin_splitting_coefficient_α_eV_Å": 0}, "structure": {"cell": {"a": 7.17, "b": 6.903, "c": 14.47, "beta": 118.94}, "sites": [["Na", "4e", 0.0672, 0.0365, 0.29], ["Na", "4e", 0.2722, 0.5044, 0.6104], ["Na", "4e", 0.3076, 0.0043, 0.6012], ["Ga", "4e", 0.332, 0.6416, 0.4168], ["S", "4e", 0.0491, 0.7447, 0.9258], ["S", "4e", 0.3431, 0.7417, 0.2725], ["S", "4e", 0.3538, 0.1969, 0.9302]], "relaxed_in": "r²SCAN", "starting_structure": "a calculated one from the Materials Project"}, "ground_state": {"method": "r²SCAN", "program": "dft", "energy_above_hull_meV_per_atom": 0, "magnetic_order": "none"}, "notes_on_the_results": {"notes": ["Without the coupling, neither edge is a threefold level that lies clear of the other bands, so no split-off energy is given."]}, "run_times": {"this_property": ["r²SCAN+SOC single point with band energies (28 atoms, 18 k-points, with a search for the band edges over many further k-points): 31 s on 16 vCPUs (AMD EPYC)."]}}